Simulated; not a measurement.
{"formula": "La2Sc2CBi2", "space_group": "I4/mmm", "property": "orbital make-up of the electronic states", "method": {"name": "r²SCAN+rVV10, with Löwdin's projections of the states", "program": "our DFT code", "known_error": "In our tests on 61 crystals, our DFT code and VASP agreed within 0.05 eV on a centre and 1 point on a share nine times in ten, but another choice of orbitals often changes a share by 10 to 60% of itself, and typically moves a centre by 0.1 eV, or by 0.3 for an early metal's d and 0.7 for a metal's p."}, "notes": ["Our DFT code projects the states on free atoms' orbitals, made orthogonal by Löwdin's method, and our own script averages over energy, so counts and shares are approximate.", "A shell's centre is the mean energy of the middle 80% of its filled states, over all its element's atoms, and its marks are the means around their 10% and 90% points. Its count includes its share of the bonds, so a formally empty shell has one too.", "Densities of states are of both spins, and are converged to about 5%, except beside narrow peaks and in dips. Those at the Fermi level are averaged over about 0.1 eV, so beside a steep edge they take in its tail.", "The rest of the states lies in shells that aren't named, such as most elements' outer s, or in no orbital, as between the atoms. Most metals' empty p shells aren't projected on, so their neighbours' counts and shares take in part of that weight.", "The d shells of La and Sc are wide enough to take in part of the neighbours' states, so their weight in the filled states and at the Fermi level can be too high.", "The f shell of La is empty in the free atom, so its count is mixed in from other states, and its weight in the filled states and at the Fermi level depends much on the projection.", "These states are calculated without spin–orbit coupling, which would split Bi 6p."], "caution": "The crystal's structure or ground state is in some doubt; see the notes after the results.", "structure": {"cell": {"a": 4.63, "c": 16.652}, "sites": [["La", "4e", 0, 0, 0.1616], ["Sc", "4c", 0, 0.5, 0], ["C", "2a", 0, 0, 0], ["Bi", "4e", 0, 0, 0.3699]], "relaxed_in": "r²SCAN+rVV10", "starting_structure": "a calculated one from the Alexandria database"}, "values": {"filled_shells": {"La 5d": {"electrons_per_atom": 2.2, "centre_eV": null, "lower_mark_eV": null, "upper_mark_eV": -0.2}, "La 4f": {"electrons_per_atom": 0.2, "centre_eV": -1.91, "lower_mark_eV": -4.9, "upper_mark_eV": -0.2}, "Sc 3d": {"electrons_per_atom": 1.7, "centre_eV": -2.4, "lower_mark_eV": null, "upper_mark_eV": -0.3}, "C 2p": {"electrons_per_atom": 3.4, "centre_eV": -2.48, "lower_mark_eV": -4.1, "upper_mark_eV": -1.6}, "Bi 6s": {"electrons_per_atom": 1.6, "centre_eV": -11.38, "lower_mark_eV": -11.7, "upper_mark_eV": -10.8}, "Bi 6p": {"electrons_per_atom": 3.7, "centre_eV": -2.95, "lower_mark_eV": -4.2, "upper_mark_eV": -2.1}}, "states_at_the_fermi_level_per_eV_per_atom": 0.62, "mean_states_per_eV_per_atom_in_ranges_from_the_fermi_level": {"−1.5 to 0 eV": 0.25, "−0.3 to 0 eV": 0.58, "0 to 0.3 eV": 0.7, "0 to 1.5 eV": 0.92}, "shares_at_the_fermi_level_percent": {"La 5d": 52, "Sc 3d": 32, "La 4f": 4, "Bi 6p": 4, "C 2p": 2, "the rest": 5}, "states_at_the_fermi_level_per_eV_per_atom_of_its_element": {"La 5d": 1.12, "La 4f": 0.091, "Sc 3d": 0.7, "C 2p": 0.077, "Bi 6s": 0.005, "Bi 6p": 0.079}}, "ground_state": {"method": "r²SCAN+rVV10", "program": "our DFT code", "energy_above_hull_meV_per_atom": 0, "magnetic_order": "ferromagnetic", "kind_of_order_is_decided_in_this_method": false}, "notes_on_the_results": {"notes": ["Part of La 5d lies far down, among the s bands, which pull its lower mark down to −7.6 eV, and can pull its centre too, which comes out at −2.36 eV, so neither is given as a value.", "Part of Sc 3d lies far down, among the s bands, which pull its lower mark down to −6.8 eV, so that isn't given as a value.", "Energies are from the Fermi level, and states are counted down to −12 eV, or −17 for La 5d, Sc 3d, C 2p, Bi 6s and Bi 6p. A shell may have gaps between its marks, so its centre is a mean and needn't be a level. Weight in a distant band can pull a mark far out, and the centre too.", "Within 1.5 eV of the Fermi level the density of states, per eV and atom and averaged over about 0.1 eV, is highest (1.20) at +0.95 eV. Within 1.5 eV of the Fermi level it is lowest (0.050) at −0.80 eV.", "The remaining notes are on the crystal's structure and ground state.", "The magnetic order is undecided, since a rougher run with opposed spins, which are slight within the atomic spheres, ended near or below parallel spins and wasn't followed up. DFT often gives a metal weak moments that the real one lacks, so this one's may not be real."]}, "run_times": {"this_property": ["Our DFT code, r²SCAN+rVV10 single point with density of states (7 atoms, 8×8×8 k-mesh, 15×15×15 k-mesh for the density of states, spin-polarised): 55 s on 16 vCPUs (AMD EPYC)."]}}